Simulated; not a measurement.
{"formula": "MgCoP2O7", "space_group": "C2", "property": "lattice thermal conductivity", "of": {"temperature_K": 300}, "method": {"name": "harmonic phonons by finite displacements in r²SCAN+U", "program": "Our DFT code for the forces and phonopy 4.13 for the interpolation, with our own scripts for the force constants and sums", "known_error": "In our tests of r²SCAN, 11 of 136 crystals with a measured structure had an imaginary mode, and in 7 crystals whose lowest mode was at 20i to 73i cm⁻¹, VASP's lay within 9 cm⁻¹ of it."}, "notes": ["Wavevectors q are in the reciprocal axes of the conventional cell.", "The remaining notes are on the crystal's structure and ground state.", "In our tests on oxides, the gap in r²SCAN with a U missed measured ones by 0.5 eV on average, and was about as often too wide as too narrow.", "r²SCAN+U can choose the wrong magnetic order, or give one to a crystal that really has none."], "caution": "Some of these results are doubtful; see the notes after them.", "values": {"conductivity_W_per_m_K": null}, "structure": {"cell": {"a": 6.492, "b": 8.298, "c": 4.509, "beta": 103.4}, "sites": [["Mg", "2a", 0, 0, 0], ["Co", "2a", 0, 0.6224, 0], ["P", "4c", 0.2183, 0.3165, 0.4072], ["O", "2b", 0, 0.3363, 0.5], ["O", "4c", 0.1212, 0.8126, 0.2872], ["O", "4c", 0.2154, 0.1629, 0.2242], ["O", "4c", 0.2364, 0.4671, 0.2195]], "relaxed_in": "r²SCAN+U (U = 2.3 eV on Co)", "starting_structure": "a calculated one from the Materials Project"}, "ground_state": {"method": "r²SCAN+U", "program": "our DFT code", "energy_above_hull_meV_per_atom": 5, "magnetic_order": "antiferromagnetic"}, "notes_on_the_results": {"notes": ["No conductivity was calculated, since the Boltzmann equation needs every phonon to be real.", "There are imaginary modes at 6 of the 6 wavevectors that were calculated. The lowest calculated mode is 320i cm⁻¹ at q = (0, 0, 1/2). It has 48% of its kinetic energy on Co and 44% on O. Co moves furthest. So the crystal, as calculated, would distort at 0 K. But the noise in the force constants is put at 1.69 eV/Å², far above the usual. With a Hubbard U that can mean that the slightest shifts rearrange the electrons, so that the forces aren't proportional to them. The size of that frequency then means little.", "With a Hubbard U, so large an imaginary mode, beside unusually noisy force constants, may mean that the electrons' calculated state is itself unstable, or nearly so, to an order of charges or orbitals that its cell or symmetry leaves out. It then doesn't show that the real crystal distorts. So none of its frequencies counts as a value."]}, "run_times": {"this_property": ["Our DFT code, r²SCAN+U single point (22 atoms, 48 k-points, spin-polarised): 40 s on 4 vCPUs (AMD EPYC).", "Our DFT code, r²SCAN+U single point, 154 runs (spin-polarised): from 14 s (22 atoms, 48 k-points) to 2.8 min (44 atoms, 24 k-points) on 16 vCPUs, summing to 2.9 h.", "Our DFT code, PBEsol+U single point, 4 runs (22 atoms, spin-polarised): from 12 s (24 k-points, light settings) to 18 s (45 k-points) on 4 vCPUs (AMD EPYC), summing to 56 s.", "Our DFT code, PBEsol+U single point (22 atoms, 192 k-points, spin-polarised): 18 s on 16 vCPUs (AMD EPYC).", "Our DFT code, PBEsol+U search for the lowest filling of the orbitals, 2 runs (22 atoms, 12 k-points, spin-polarised, light settings): 10 to 34 s each on 4 vCPUs (AMD EPYC).", "Our DFT code, PBEsol+U relaxation (22 atoms, 45 k-points, spin-polarised, 7 steps): 15 s on 16 vCPUs (AMD EPYC).", "Our DFT code, PBEsol+U single point with band energies, 3 runs (22 atoms, 192 k-points, spin-polarised): from 21 s (bands at 15 k-points) to 34 s (bands at 91 k-points) on 16 vCPUs (AMD EPYC), summing to 78 s.", "Our DFT code, PBEsol+U DFPT permittivity and Born charges with their ground state (22 atoms, 45 k-points, spin-polarised): 3.4 min on 16 vCPUs (AMD EPYC).", "phonopy, phonon spectrum and thermal properties from given force constants (11 atoms): 5 s on 4 vCPUs (AMD EPYC).", "phonopy, phonon density of states from given force constants (11 atoms): 3 s on 4 vCPUs (AMD EPYC).", "Together these used 48 vCPU-hours."]}}